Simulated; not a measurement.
{"material": "amorphous SiO₂/largely crystalline HfO₂ with an oxide layer of 75% Ba and 25% Ge", "family": "dipole layers between amorphous silica and largely crystalline hafnia", "design": {"dopant": "Ba", "codopant": "Ge", "share": 25}, "added_cations_1e14_per_cm2": {"Ba": 5.44, "Ge": 1.81}, "method": "Learned potentials made this structure. NEP89 quenched the two films, and PET-MAD relaxed them, and then, with every mass set to 25 u, melted the middle of the stack at 5000 K, held it at 3200 K for 4.5 ps, cooled it to 1400 K in 9 ps and then to 100 K, and relaxed it. r²SCAN at 500 eV (PAW, Γ point, dipole correction) then relaxed it for up to 12 steps, towards 0.12 eV/Å. Atoms tagged 0 stayed where the potentials put them, and those tagged 2 moved as one body. The undoped stacks' and crystalline oxides' values were calculated beforehand in the DFT code, with the same PAW files. A threshold shift is the vacuum step of a blank, which is the same stack with a layer of HfO₂, less this stack's.", "check_against_measurements": "This method missed its check: for six elements, differences between mean shifts were 0.32 V off, where 0.25 was allowed and predicting no change gives 0.44. That supports a large change's direction, and not its size. The other quantities are unchecked. No measured shift was compared for Ba. No measured shift was compared for Ge.", "limits": "There is no silicon channel, gate metal or fixed charge, and the layer was put at the interface by hand. The potentials have no explicit long-range electrostatics. PET-MAD's energies favour large dipoles more than r²SCAN's do, so it probably exaggerates differences between layers. The slab's free faces can set its gap. The melt's height is fixed by an assumed volume for each oxide, which the added thickness mostly repeats.", "note": "This is one small glass. Its step scatters from glass to glass by 0.6 to 1.2 V, depending on the layer, so only the mean of many is a prediction. A state's shares are as the DFT code divides it among the atoms, and another division would give other shares.", "zero_of_the_shifts": "The blank only adds HfO₂ to HfO₂, which should shift nothing, yet its vacuum step lies 0.26 ± 0.05 V from that of the stack with no layer, for an unknown cause. So the zero of these shifts is unsure by about that much, and those from the blank were mostly more negative than the measured ones.", "threshold_shift_of_all_cells_V": {"mean": -1.152, "standard_error": 0.093, "cells": 126, "mean_from_the_stack_with_no_layer": -0.889}, "r2SCAN": {"vacuum_step_hafnia_less_silica_eV": -2.092, "slab_gap_eV": 2.674, "highest_filled_state_shares": {"O": 0.94, "Si": 0.04, "Hf": 0.0, "Ba": 0.01, "Ge": 0.0}, "lowest_empty_state_shares": {"O": 0.49, "Si": 0.0, "Hf": 0.51, "Ba": 0.0, "Ge": 0.0}, "threshold_shift_V": 1.176, "largest_force_left_eV_per_angstrom": 0.088, "dopants": {"Ba": {"effective_coordination_number": 5.82, "oxygen_bond_angstrom": 2.726, "share_of_its_oxygens_on_Si": 0.62, "share_of_its_oxygens_on_Hf": 0.41}, "Ge": {"effective_coordination_number": 4.37, "oxygen_bond_angstrom": 1.795, "share_of_its_oxygens_on_Si": 0.5, "share_of_its_oxygens_on_Hf": 0.25}}, "Si_O_Si_bridges": 41, "oxygens_on_one_Si": 14, "O_O_bonds": 0}, "structure_from_the_learned_potentials": {"cell_angstrom": [10.5, 10.5, 30.0], "elements": "O O O O O O O O O O Si O O Si O Si O Si Si Si O O Si O Si Si O O O O O O O O O Si Si Si Si O O O O Si Si Si Si O O O O O O Si O Si Si Si O Si Si O O O Si O O O O O O O O O Hf O O Hf O O O O Hf Hf O Hf Hf O O O O O O O Hf Hf Hf O O O Hf O O O O Hf O O O O O Hf Hf O O O O Hf O O O Hf Hf O O Hf Hf O O O Hf O Hf O O Hf Hf O Hf O Hf O O O O O Ba Ba O O Ba O O Ba O Ge O Ba O Ge Ba O", "tags": "111111010110011001101100110001111110100000001100101011010100010101000000212212122222111121121111122112211112221212222211212122112222211111212211111111111111111111", "positions_angstrom": [[0.5, 3.652, 15.962], [3.471, 7.127, 13.208], [9.335, 9.712, 11.012], [1.108, 0.506, 10.413], [9.74, 4.902, 11.373], [7.895, 3.276, 12.534], [4.453, 9.65, 6.99], [0.476, 7.838, 11.898], [8.537, 1.467, 6.541], [8.582, 7.152, 10.768], [3.009, 2.578, 12.924], [7.376, 3.233, 5.228], [0.946, 4.693, 7.23], [5.011, 10.044, 18.121], [5.838, 0.299, 10.901], [6.876, 3.673, 9.151], [5.668, 2.308, 6.753], [5.052, 0.233, 12.307], [1.032, 2.158, 10.488], [7.638, 4.477, 6.269], [7.461, 4.779, 10.17], [6.997, 2.119, 9.582], [7.037, 1.801, 6.013], [3.736, 7.984, 9.049], [9.393, 3.423, 12.123], [10.27, 10.231, 9.794], [4.227, 7.091, 6.642], [0.634, 2.072, 6.821], [2.06, 8.692, 7.123], [8.731, 8.22, 13.172], [3.885, 3.858, 13.124], [3.371, 5.537, 9.835], [5.973, 0.441, 13.593], [10.008, 2.422, 10.977], [7.533, 6.715, 15.132], [10.15, 5.696, 7.254], [7.461, 7.974, 14.163], [1.544, 3.213, 7.559], [5.978, 0.838, 9.4], [6.539, 0.26, 5.636], [0.088, 8.867, 8.955], [5.784, 6.479, 8.618], [7.687, 3.846, 7.767], [4.573, 2.698, 7.879], [4.713, 7.759, 12.466], [4.475, 6.631, 9.638], [0.469, 8.68, 7.373], [9.09, 5.178, 6.128], [5.152, 7.002, 11.095], [5.279, 3.87, 8.794], [4.292, 9.306, 12.172], [10.352, 9.984, 6.598], [1.981, 2.763, 11.651], [9.441, 8.193, 11.699], [9.738, 0.863, 8.728], [0.493, 2.547, 14.735], [5.798, 6.813, 7.011], [8.84, 5.661, 10.222], [4.536, 1.378, 8.835], [9.944, 0.983, 7.128], [3.575, 8.362, 7.46], [6.12, 7.767, 13.277], [6.461, 5.6, 6.182], [3.76, 1.205, 12.474], [6.073, 9.755, 6.853], [4.348, 9.443, 15.081], [9.519, 5.755, 8.747], [6.605, 8.215, 6.701], [3.15, 3.108, 7.218], [6.627, 10.364, 8.268], [1.504, 2.949, 9.147], [10.481, 7.232, 6.856], [4.71, 1.329, 22.955], [2.752, 7.974, 20.738], [1.208, 8.05, 24.344], [1.205, 9.304, 22.761], [8.724, 10.297, 18.88], [6.456, 5.465, 23.244], [7.923, 3.823, 16.719], [1.21, 6.578, 22.956], [6.456, 4.09, 24.714], [8.204, 9.306, 22.761], [9.957, 5.467, 23.244], [4.709, 2.798, 24.346], [7.442, 9.376, 15.03], [1.042, 4.066, 20.568], [9.835, 1.405, 19.509], [10.199, 5.455, 21.115], [8.207, 6.581, 22.954], [0.334, 3.035, 18.667], [5.226, 1.076, 18.663], [1.21, 4.052, 22.764], [7.894, 7.656, 19.577], [9.954, 0.162, 21.151], [2.585, 6.786, 18.989], [4.647, 8.044, 20.977], [1.173, 9.436, 20.504], [2.959, 1.65, 24.772], [2.957, 4.091, 24.722], [7.992, 2.335, 19.078], [7.937, 3.741, 20.68], [9.952, 1.652, 24.771], [2.959, 6.902, 24.772], [8.615, 4.915, 19.204], [9.648, 6.382, 17.444], [6.615, 2.628, 17.639], [5.039, 9.117, 19.441], [6.457, 9.342, 24.72], [8.208, 1.334, 22.946], [4.707, 6.58, 22.953], [3.074, 0.09, 21.139], [9.955, 0.216, 23.245], [4.722, 1.24, 20.642], [6.456, 6.899, 24.771], [9.957, 6.902, 24.77], [4.713, 9.305, 22.759], [4.704, 4.053, 22.763], [2.957, 0.216, 23.244], [6.5, 5.251, 21.155], [9.833, 2.848, 20.982], [1.206, 1.328, 22.961], [4.733, 4.386, 20.416], [4.709, 8.05, 24.344], [1.017, 0.361, 19.061], [2.958, 9.343, 24.713], [8.207, 2.8, 24.34], [8.256, 9.352, 20.553], [4.595, 6.441, 19.726], [8.207, 4.058, 22.758], [6.462, 1.649, 24.769], [8.206, 8.05, 24.345], [9.956, 4.093, 24.716], [6.46, 0.213, 23.244], [3.426, 2.743, 20.172], [1.21, 5.361, 18.943], [9.72, 4.397, 17.371], [9.738, 6.714, 19.49], [5.407, 4.014, 18.423], [1.207, 2.801, 24.348], [6.048, 9.458, 17.077], [2.958, 5.463, 23.249], [9.952, 9.343, 24.716], [10.004, 8.24, 20.848], [6.057, 2.766, 20.832], [2.841, 5.151, 21.055], [1.026, 8.037, 18.904], [2.364, 1.963, 17.402], [6.228, 4.748, 13.401], [10.369, 3.315, 13.44], [1.635, 8.93, 15.649], [9.784, 9.405, 16.508], [2.089, 2.228, 14.264], [3.477, 10.044, 17.551], [1.826, 9.575, 13.141], [10.489, 1.145, 15.308], [5.946, 10.327, 15.305], [6.46, 10.445, 21.156], [6.589, 6.56, 17.554], [3.475, 7.301, 17.238], [3.203, 8.775, 16.274], [1.969, 5.598, 11.821], [6.028, 1.431, 16.115]]}, "structure_after_r2SCAN": {"cell_angstrom": [10.5, 10.5, 30.0], "elements": "O O O O O O O O O O Si O O Si O Si O Si Si Si O O Si O Si Si O O O O O O O O O Si Si Si Si O O O O Si Si Si Si O O O O O O Si O Si Si Si O Si Si O O O Si O O O O O O O O O Hf O O Hf O O O O Hf Hf O Hf Hf O O O O O O O Hf Hf Hf O O O Hf O O O O Hf O O O O O Hf Hf O O O O Hf O O O Hf Hf O O Hf Hf O O O Hf O Hf O O Hf Hf O Hf O Hf O O O O O Ba Ba O O Ba O O Ba O Ge O Ba O Ge Ba O", "tags": "111111010110011001101100110001111110100000001100101011010100010101000000212212122222111121121111122112211112221212222211212122112222211111212211111111111111111111", "positions_angstrom": [[0.719, 3.998, 15.794], [3.497, 7.189, 13.18], [9.377, 9.712, 11.014], [1.163, 0.466, 10.356], [9.752, 4.871, 11.339], [7.967, 3.17, 12.504], [4.453, 9.65, 6.99], [0.523, 7.787, 11.78], [8.537, 1.467, 6.541], [8.572, 7.136, 10.768], [3.129, 2.573, 12.936], [7.376, 3.233, 5.228], [0.946, 4.693, 7.23], [5.035, 10.236, 17.979], [5.912, 0.301, 10.894], [6.876, 3.673, 9.151], [5.668, 2.308, 6.753], [5.211, 0.194, 12.333], [1.116, 2.116, 10.478], [7.638, 4.477, 6.269], [7.453, 4.783, 10.181], [6.997, 2.126, 9.58], [7.037, 1.801, 6.013], [3.736, 7.984, 9.049], [9.452, 3.39, 12.105], [10.284, 10.234, 9.776], [4.227, 7.091, 6.642], [0.634, 2.072, 6.821], [2.06, 8.692, 7.123], [8.835, 8.212, 13.139], [3.924, 3.915, 13.083], [3.369, 5.51, 9.816], [6.272, 0.227, 13.522], [10.113, 2.377, 11.005], [7.562, 6.437, 14.818], [10.15, 5.696, 7.254], [7.546, 7.831, 14.056], [1.544, 3.213, 7.559], [5.978, 0.838, 9.4], [6.539, 0.26, 5.636], [0.088, 8.867, 8.955], [5.784, 6.479, 8.618], [7.687, 3.846, 7.767], [4.573, 2.698, 7.879], [4.755, 7.777, 12.427], [4.458, 6.616, 9.613], [0.469, 8.68, 7.373], [9.09, 5.178, 6.128], [5.145, 6.963, 11.074], [5.279, 3.87, 8.794], [4.366, 9.325, 12.103], [10.352, 9.984, 6.598], [2.138, 2.618, 11.624], [9.49, 8.173, 11.648], [9.738, 0.863, 8.728], [0.614, 2.739, 14.734], [5.798, 6.813, 7.011], [8.852, 5.651, 10.213], [4.536, 1.378, 8.835], [9.944, 0.983, 7.128], [3.575, 8.362, 7.46], [6.201, 7.795, 13.154], [6.461, 5.6, 6.182], [3.997, 1.225, 12.671], [6.073, 9.755, 6.853], [4.536, 9.415, 14.982], [9.519, 5.755, 8.747], [6.605, 8.215, 6.701], [3.15, 3.108, 7.218], [6.627, 10.364, 8.268], [1.504, 2.949, 9.147], [10.481, 7.232, 6.856], [4.8, 1.54, 22.729], [2.881, 8.168, 20.575], [1.298, 8.261, 24.118], [1.296, 9.515, 22.535], [8.832, 10.477, 18.653], [6.547, 5.676, 23.018], [8.155, 3.937, 16.57], [1.3, 6.789, 22.731], [6.546, 4.302, 24.488], [8.294, 9.517, 22.536], [10.048, 5.678, 23.018], [4.8, 3.009, 24.12], [7.537, 9.086, 15.131], [1.086, 4.258, 20.332], [9.943, 1.588, 19.274], [10.276, 5.664, 20.912], [8.298, 6.792, 22.728], [0.44, 3.226, 18.471], [5.264, 1.307, 18.391], [1.301, 4.264, 22.538], [7.904, 7.854, 19.45], [10.051, 0.378, 20.93], [2.633, 6.919, 18.869], [4.779, 8.155, 20.77], [1.287, 9.638, 20.301], [3.05, 1.862, 24.546], [3.048, 4.303, 24.497], [8.065, 2.479, 18.914], [8.016, 3.917, 20.465], [10.043, 1.863, 24.546], [3.05, 7.113, 24.546], [8.709, 5.101, 19.01], [9.657, 6.664, 17.267], [6.804, 2.745, 17.397], [4.978, 9.541, 19.439], [6.547, 9.553, 24.494], [8.298, 1.545, 22.72], [4.798, 6.792, 22.727], [3.077, 0.364, 20.943], [10.046, 0.427, 23.019], [4.811, 1.376, 20.403], [6.547, 7.111, 24.545], [10.048, 7.113, 24.544], [4.804, 9.516, 22.533], [4.795, 4.264, 22.537], [3.048, 0.427, 23.018], [6.588, 5.44, 20.932], [9.921, 3.036, 20.77], [1.297, 1.54, 22.735], [4.848, 4.535, 20.125], [4.8, 8.261, 24.118], [1.114, 0.533, 18.843], [3.048, 9.554, 24.487], [8.298, 3.011, 24.114], [8.335, 9.577, 20.337], [4.722, 6.649, 19.478], [8.298, 4.269, 22.532], [6.552, 1.86, 24.543], [8.297, 8.262, 24.119], [10.046, 4.305, 24.49], [6.55, 0.424, 23.018], [3.545, 2.932, 19.916], [1.174, 5.558, 18.7], [9.901, 4.66, 17.193], [9.767, 6.938, 19.318], [5.594, 4.17, 18.184], [1.298, 3.013, 24.122], [6.107, 9.508, 17.077], [3.049, 5.675, 23.023], [10.043, 9.554, 24.491], [10.077, 8.462, 20.64], [6.123, 2.946, 20.624], [2.906, 5.378, 20.729], [1.129, 8.215, 18.746], [2.502, 2.145, 17.242], [6.281, 4.828, 12.943], [10.471, 3.375, 13.388], [1.752, 9.044, 15.43], [9.959, 9.537, 16.397], [2.172, 2.279, 14.26], [3.532, 10.186, 17.346], [1.921, 9.556, 12.923], [10.586, 1.463, 15.536], [6.154, 10.244, 15.261], [6.61, 10.713, 20.946], [6.733, 6.66, 17.279], [3.506, 7.415, 17.117], [3.294, 8.861, 16.114], [1.982, 5.558, 11.84], [6.376, 1.388, 15.96]]}, "run_times": ["melt and quench of 2 cells with the learned potential PET-MAD, 64 runs (162 atoms): 2,371 to 5,927 s each on 4 vCPUs (AMD EPYC, Intel Xeon).", "r²SCAN relaxation, 126 runs (162 atoms): 121 to 983 s each on 16 vCPUs (AMD EPYC, Intel Xeon).", "HSE06 single point, 4 runs (162 atoms): 377 to 1,024 s each on 16 vCPUs (AMD EPYC, Intel Xeon).", "r²SCAN relaxation (162 atoms): 635 s on 16 vCPUs (AMD EPYC)."]}